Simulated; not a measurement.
{"formula": "Cd2SbBr", "space_group": "I-42d", "property": "refractive index and optical absorption", "method": {"name": "r²SCAN+rVV10 by independent particles, moved to HSE06's gap, without excitons, local fields, phonons or spin–orbit coupling", "program": "dft", "known_error": "In our tests on 54 crystals with direct gaps over 1.2 eV, it missed the refractive index measured below the gap by 3% on average, while Abbe numbers were about a quarter too high, and absorption near the edge was often only half the measured."}, "notes": ["The onsets share the error of HSE06's gap. In our tests on 31 oxides and halides of Zn, Cd, Ga, In, Ge, Sn or Sb, HSE06's gap was nearly always narrower than the measured one, by 0.55 eV on average.", "The remaining notes are on the crystal's structure and ground state.", "Without spin–orbit coupling, a narrow gap in r²SCAN+rVV10 of a compound of Sb, Te, Hg or Tl can be too wide as well as too narrow."], "caution": "Some of these results are doubtful; see the notes after them.", "values": {"refractive_index_at_long_wavelengths": 2.68, "electronic_permittivity": 7.19, "refractive_index_at_589_nm": 3.04, "refractive_index_at_589_nm_by_polarisation": {"across c": 2.92, "along c": 3.28}, "birefringence_at_long_wavelengths": 0.212, "birefringence_at_589_nm": 0.362, "abbe_number": null, "onset_of_direct_absorption_at_1_per_μm_eV": 1.35, "onset_above_band_gap_eV": 0.13, "onset_of_direct_absorption_at_10_per_μm_eV": 2.42, "direct_absorption_at_589_nm_per_μm": 6.9, "efficiency_of_an_ideal_solar_cell_0.5_μm_thick_by_direct_absorption_percent": 29.1}, "structure": {"cell": {"a": 6.318, "c": 13.671}, "sites": [["Cd", "8d", 0.2238, 0.25, 0.125], ["Sb", "4a", 0, 0, 0], ["Br", "4b", 0, 0, 0.5]], "relaxed_in": "r²SCAN+rVV10", "starting_structure": "a calculated one from the Alexandria database"}, "ground_state": {"method": "r²SCAN+rVV10", "program": "dft", "energy_above_hull_meV_per_atom": 77, "magnetic_order": "none"}, "notes_on_the_results": {"notes": ["Every transition is moved up by 0.35 eV, which makes the least direct gap 1.28 eV, as in HSE06. The band gap in HSE06 is 1.22 eV, and without phonons nothing is absorbed between the two.", "The transition across r²SCAN+rVV10's least direct gap, at Γ, is allowed: its Kane energy 2|p|²/m is 2.80 eV, as a mean over polarisations (0.00 across c and 8.4 along c). Another strong transition lies only 0.07 eV higher, and isn't counted.", "The polarisations' onsets lie close together: their spread, from where one reaches 1 per μm to where all do, is 0.07 eV.", "Up to 8 eV, the mean ε₂, smoothed by 0.1 eV, has peaks of 7.8 at 2.9 eV, 8.1 at 4.0 eV, 7.6 at 4.6 eV and 6.8 at 6.2 eV.", "Light of 589 nm lies above the direct gap, so the index there is the real part of a complex one, which we haven't tested and which can change fast with the wavelength. The mean index rises by 0.3696 from 656 to 486 nm, for an Abbe number of 5.5, which doesn't count, since the crystal absorbs at or near those wavelengths.", "Sunlight (AM1.5G) offers 39.0 mA/cm² above the band gap of 1.22 eV, of which a film 500 nm thick on a mirror, with no reflection at its front, absorbs 34.3 by direct transitions. With only the radiative loss of a perfect absorber with that gap, a film's efficiency would be 29.1%.", "Spin–orbit coupling, which is left out, narrows the least direct gap by 0.11 eV, and may move the onsets by as much."]}, "run_times": {"this_property": ["HSE06 single point with band energies (8 atoms, 75 k-points, bands at 6 k-points): 56 s on 16 vCPUs (Intel Xeon).", "r²SCAN+rVV10 single point with independent-particle optics (8 atoms, 147 k-points, 110 bands, k·p interpolation between the k-points): 74 s on 4 vCPUs (Intel Xeon).", "r²SCAN+rVV10 single point with independent-particle optics (8 atoms, 147 k-points, 1 k-point for the optics, 14 empty bands): 75 s on 4 vCPUs (Intel Xeon).", "Together these used 25 vCPU-minutes."]}}